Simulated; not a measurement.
{"formula": "PbNpZrO6", "space_group": "P-31c", "property": "relaxed structure and formation energy", "method": {"name": "r²SCAN", "program": "dft", "known_error": "On compounds of Pa to Cm in our tests, with or without rVV10, it missed over 50 measured formation enthalpies by 0.07 to 0.08 eV per atom and 147 volumes by 2.2% on average."}, "notes": ["A learned potential took the relaxation's first steps, and DFT finished it. No distortion of lower symmetry was looked for, except any that an order of spins or orbitals brings, so the crystal may be unstable against one.", "The values with spin–orbit coupling rest on a further run, with no atom moved and the spins started along c. All the others leave it out. With Pa to Cm we haven't tested the coupling's effect on the formation energy against measurement, and it can differ much between functionals and between programs.", "The hull is built from a list of measured and predicted phases of these elements, in the same method. Most of those were relaxed by a learned potential and then loosely by DFT, which in a few left the potential's cell as it was.", "In our tests the cohesive energies of 22 transition metals missed by 0.4 eV per atom on average, and a compound carries its elements' errors in proportion.", "In our tests the cohesive energies of Th to Cm missed by up to 1 eV per atom.", "Without spin–orbit coupling, which lowers free atoms of Tl, Pb, Bi and Po, the cohesive energy is too high.", "Our list of phases has no other structure of this formula, so none was compared.", "A partly filled 5f shell has several states in r²SCAN, and a calculation can end in one that is up to 0.1 eV per atom above the lowest, with another gap and another ranking of the magnetic orders.", "The moments on neptunium are the spins alone, without the orbital moment, which opposes the spin and is usually as large or larger. The real moments on neptunium, and their order, may be quite different, or they may vanish.", "Neptunium has no stable isotope, so this crystal is radioactive.", "With spin–orbit coupling a gap in r²SCAN is usually too narrow, so it needn't be nearer the real one than the gap without.", "r²SCAN can choose the wrong magnetic order, or give one to a crystal that really has none."], "caution": "Some of these results are doubtful; see the notes after them.", "values": {"formation_energy_eV_per_atom": -2.832, "energy_above_hull_meV_per_atom": 88, "cohesive_energy_eV_per_atom": 6.16, "band_gap_eV": 1.87, "gap_is_direct": true, "least_direct_gap_eV": 1.87, "density_g_per_cm3": 7.37, "volume_Å3_per_atom": 15.81, "magnetic_order": "ferromagnetic", "kind_of_order_is_decided_in_this_method": false, "net_moment_μB_per_formula_unit": 1.0, "formation_energy_with_spin_orbit_eV_per_atom": -2.825, "band_gap_with_spin_orbit_eV": 1.6, "dimensions_of_bonding": 3, "is_polar": false, "nearest_neighbours_Å": {"Np–O": 2.07, "Zr–O": 2.11, "Pb–O": 2.58}, "neighbours": {"Pb": "6 O at 2.58 Å [PbO₆ octahedron]", "Np": "6 O at 2.07 Å [NpO₆ octahedron, angles 78 to 95°]", "Zr": "6 O at 2.11 Å [ZrO₆ octahedron, angles 76 to 96°]", "O": "1 Np at 2.07 Å, 1 Zr at 2.11 Å and 1 Pb at 2.58 Å"}, "shortest_distances_of_other_pairs_Å": {"Np–Zr": 3.26}, "lowest_mixture_of_other_formulas": [{"formula": "PbNpO4", "space_group": "Pbcm", "share_of_atoms": 0.667, "formation_energy_eV_per_atom": -2.509, "structure_is_by_analogy": true}, {"formula": "ZrO2", "space_group": "P2_1/c", "share_of_atoms": 0.333, "formation_energy_eV_per_atom": -3.742, "structure_is_from": "the Materials Project"}], "energy_above_that_mixture_meV_per_atom": 88}, "structure": {"cell": {"a": 5.651, "c": 10.291}, "sites": [["Pb", "2b", 0, 0, 0], ["Np", "2c", "1/3", "2/3", 0.25], ["Zr", "2d", "2/3", "1/3", 0.25], ["O", "12i", 0.0053, 0.3744, 0.1449]], "relaxed_in": "r²SCAN", "before_relaxation": {"source": "a calculated one from the Alexandria database", "space_group": "P-31c", "cell": {"a": 5.692, "c": 10.472}, "sites": [["Pb", "2b", 0, 0, 0], ["Np", "2c", "1/3", "2/3", 0.25], ["Zr", "2d", "2/3", "1/3", 0.25], ["O", "12i", 0.0067, 0.3747, 0.1454]]}}, "notes_on_the_results": {"notes": ["The lowest orders that were compared lie within 1 meV per magnetic atom of each other, so in this method the crystal would order only below about 10 K, if at all, unless other pairs of spins couple more strongly.", "Through its 6 O, Pb shares corners with 6 Np and 6 Zr. Through its 6 O, Np shares edges with 3 Zr, and corners with 6 Pb. Through its 6 O, Zr shares edges with 3 Np, and corners with 6 Pb.", "The formation energy is relative to fcc Pb, α-Np, ω-Zr (lower in r²SCAN than its usual form) and O₂ molecules.", "The magnetic order is undecided, since the lowest states are too close to rank with confidence.", "The gap depends on the order: in r²SCAN and on the same k-points, another state, with opposed spins and no net moment, has a gap that is 0.09 eV wider.", "The band gap is direct, at Γ. Both edges of the gap belong to the majority spin. r²SCAN puts the filled 5f levels of neptunium too high and the empty ones too low, so the real gap may be much wider than r²SCAN's, as it was by 1.5 to 2 eV in our tests of three dioxides."]}, "run_times": {"relaxation_and_ground_state": ["The learned potential PET-OMat, first guess at the structure, which DFT may not use (18 atoms): 7 s on 4 vCPUs (Intel Xeon).", "r²SCAN single point, 4 runs (18 atoms): from 12 s (32 k-points, light settings) to 37 s (48 k-points, spin-polarised) on 4 vCPUs (Intel Xeon), summing to 90 s.", "r²SCAN single point, 10 runs (spin-polarised): from 11 s to 46 s (both of those: 36 atoms, 16 k-points, light settings) on 16 vCPUs, summing to 4.1 min.", "r²SCAN relaxation, 4 runs (spin-polarised): from 28 s (18 atoms, 196 k-points, 2 steps) to 6.5 min (36 atoms, 96 k-points, 2 steps) on 16 vCPUs (Intel Xeon), summing to 8.3 min.", "r²SCAN single point with band energies, 2 runs (18 atoms, 192 k-points, spin-polarised): 26 s (bands at 3 k-points) and 36 s (bands at 36 k-points) on 16 vCPUs (Intel Xeon).", "r²SCAN single point with band energies (18 atoms, 32 k-points, bands at 12 k-points, spin-polarised): 47 s on 4 vCPUs (Intel Xeon).", "r²SCAN+SOC single point with band energies, 2 runs (18 atoms, 32 k-points): 56 s (bands at 12 k-points) and 3.5 min (with a search for the band edges over many further k-points) on 16 vCPUs (Intel Xeon).", "Together these used 4.9 vCPU-hours."]}}